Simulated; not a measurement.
{"compound": "Fe2(ptac)4(OEt)2", "formula": "C36H50F12Fe2O10", "g_per_mol": 982.5, "ligands_with_charges_guessed_from_their_bond_lengths": {"ptac": "CC(C)(C)C(=O)C=C([O-])C(F)(F)F, bound by 2 O", "OEt": "CC[O-], bound by 1 O to 2 metal atoms"}, "crystal": "The start is a measured structure (at 140 K, Luca Rigamonti et al., 2013, doi:10.1021/ic400037c; COD 4334857). As it's used here, it's in P-1 and is made of molecules, with 1 C36H50F12Fe2O10 in a primitive cell.", "method": "Plane-wave PAW DFT in VASP 6.6.1, at 520 eV, without spin–orbit coupling. rev-vdW-DF2 relaxed the crystal, with its cell and in its starting symmetry unless a mode at Γ proved clearly unstable, and the free molecule. r²SCAN-D4, r²SCAN+rVV10 and, in all but the dearest crystals, PBE0-D4 are single points on those structures. The compound is taken to stay this crystal and to evaporate whole: melting, other crystal forms, the loss of a ligand and decomposition weren't calculated, so a value doesn't show that it can be sublimed. Each molecule is in a cube that keeps it over 9 Å from its images, with a dipole correction. The crystal's k-mesh is 2×2×2 for its energies, in a primitive cell of 8.6×10.6×13.5 Å, and repeats over at least 10.5 Å for its relaxation. PBE0's exact exchange is cut off at 7 Å in both phases. No other size of molecule was tried in the vapour. Its vibrations weren't calculated, so it has no vapour pressure, and the crystal's stability is untested.", "known_errors": ["In a check against measurements, rev-vdW-DF2 met our marks for enthalpies and temperatures, but missed our mark for changes between like compounds. They're mostly halides, carbonyls, cyclopentadienyls and β-diketonates, with no amide or alkoxide. Some vibrations, single points and gases' shapes were redone after its first scores.", "On 69 measured crystals the enthalpy's mean error was 13% in rev-vdW-DF2, 13% in r²SCAN-D4, 19% in r²SCAN+rVV10 and 11% in PBE0-D4, with biases of +8%, +3%, +17% and +3%. Part of that is the measurements', as two of one compound differ by 13% on average, in the 39 that have several. In rev-vdW-DF2 the change between 92 like pairs was off by 14 kJ/mol (81% of its mean size), with the right sign in 40 of the 53 changes of 10 kJ/mol or more.", "On 29, the kelvins at which a measured pressure is reached were off by 8%, 12%, 8% and 12%, in that order of methods, and the pressures by a mean 1.0, 1.6, 1.0 and 1.7 powers of ten. For the 16 metal-organics, hypothetical packings included, log10 of the calculated pressure over the measured one averaged +1.2, +1.9, +0.1 and +2.4, and 9 M(acac)3's entropies of sublimation were 12 to 20% too high, which r²SCAN+rVV10's high enthalpies offset.", "Hypothetical packings were off by 24% in 25 enthalpies and 15% in 6 temperatures, in rev-vdW-DF2. The worst temperature, ZrBr4's, was off by -44%.", "A second DFT program, our DFT code, repeated 44 early crystals' static energies on the same structures. It differed by a mean 1.5% in r²SCAN+rVV10, but was always lower in rev-vdW-DF2: by 4 to 7% for compounds with carbon, and by up to 18% for halides.", "In small crystals, 680 eV (six tested) or finer grids (five) moved the static energies by 0.6% at most. Another 3 Å on the least vacuum and the mesh's least repeat (eleven) moved them by up to 0.3%, or 2% in SbI3. A larger cell for the vibrations moved six crystals' entropies by up to 1.6%, and their lowest optical modes by up to 7%, but in 39 whose first cell had forces of over 0.04 eV/Å it moved the entropy by up to 6%, and in 17 of those a low mode by 10 to 58%. ", "For a random 30 early molecules of over 35 atoms, a longer search of the gas's shapes, from another seed, gained at most 0.6 kJ/mol (0.3% of the static energy). "], "spin": {"net_unpaired_electrons": "10", "about": "The lowest that a first search found in r²SCAN, for the molecule in its starting shape. It's held in both phases, with the crystal's molecules parallel. The others may differ in a metal's own spin, and so needn't be a ladder of couplings. A second search started with some metals' moments reversed or lowered, and the others are the lowest from both. It found a state with 0 net unpaired electrons 6.9 kJ/mol under the first search's lowest (3.9% of the first static energy), but nothing else was calculated in that state. The monomer's spin was chosen separately.", "others_in_kJ_per_mol_above_it": {"0 (opposed spins)": -7, "8": 61, "2 (partly opposed)": 67, "6": 79, "4 (partly opposed)": 82, "0": 280}}, "sublimation": [{"change": "Fe2(ptac)4(OEt)2, crystal → Fe2(ptac)4(OEt)2, gas", "static_energy_kJ_per_mol": {"rev-vdW-DF2": 176.2, "r²SCAN-D4": 159.8, "r²SCAN+rVV10": 193.7, "PBE0-D4": 152.3, "range": "41.4 kJ/mol, 24% of their mean size"}, "enthalpy_at_298_K_kJ_per_mol_guessed_as_2RT_less": {"rev-vdW-DF2": 171.3, "r²SCAN-D4": 154.8, "r²SCAN+rVV10": 188.7, "PBE0-D4": 147.4, "range": "41.3 kJ/mol, 25% of their mean size"}}, {"change": "1/2 Fe2(ptac)4(OEt)2, crystal → FeC18F6H25O5 (the monomer), gas", "static_energy_kJ_per_mol": {"rev-vdW-DF2": 157.1, "r²SCAN-D4": 162.0, "r²SCAN+rVV10": 184.7, "PBE0-D4": 155.7, "range": "29.0 kJ/mol, 18% of their mean size"}, "enthalpy_at_298_K_kJ_per_mol_guessed_as_2RT_less": {"rev-vdW-DF2": 152.2, "r²SCAN-D4": 157.1, "r²SCAN+rVV10": 179.7, "PBE0-D4": 150.7, "range": "29.0 kJ/mol, 18% of their mean size"}}], "parts_of_the_first_static_energy_kJ_per_mol": {"parting_the_rigid_molecules_in_rev-vdW-DF2": 189.6, "their_relaxing_in_the_gas_in_rev-vdW-DF2": -13.4, "the_D4_term_of_r²SCAN-D4": 109.3, "the_D4_term_of_PBE0-D4": 160.4}, "in_rev-vdW-DF2": {"mean_bonds_Å": {"measured": {"Fe–O": 1.993}, "relaxed_crystal": {"Fe–O": 2.016}, "gas": {"Fe–O": 2.018}}, "crystal": {"density_g_per_cm3": 1.442, "short_contacts_between_molecules_Å": {"F···H": 2.54, "H···H": 2.29, "F···C": 3.16}, "space_group": "P-1", "hall_symbol": "-P 1", "cell_Å_and_degrees": [8.609, 10.555, 13.547, 68.392, 89.286, 81.59], "fractional_sites": "Fe 0.4968 0.0682 0.3792; F 0.8601 0.7474 0.2970; F 0.6945 0.6832 0.2092; F 0.6875 0.6169 0.3827; F 0.6613 0.4957 0.0536; F 0.8514 0.3458 0.1571; F 0.7025 0.2834 0.0575; O 0.6207 0.9014 0.3547; O 0.6338 0.1883 0.2732; O 0.3472 0.0762 0.2621; O 0.3624 0.2478 0.3689; O 0.6333 0.0349 0.5041; C 0.4718 0.9019 0.2053; C 0.4574 0.4034 0.2140; C 0.5923 0.8544 0.2839; C 0.5894 0.3133 0.2103; C 0.3518 0.0124 0.1980; C 0.3473 0.3664 0.2953; C 0.7087 0.7251 0.2922; C 0.7010 0.3615 0.1193; C 0.8177 0.1721 0.5310; C 0.0627 0.0417 0.1729; C 0.2186 0.2175 0.0519; C 0.2309 0.9867 0.0361; C 0.0886 0.3998 0.3764; C 0.1266 0.5478 0.1867; C 0.2714 0.5767 0.3357; C 0.7966 0.0436 0.5098; C 0.2171 0.0624 0.1138; C 0.2072 0.4721 0.2981; H 0.4688 0.8491 0.1502; H 0.4388 0.5064 0.1528; H 0.7652 0.2659 0.4647; H 0.9434 0.1766 0.5408; H 0.7599 0.1711 0.6041; H 0.0524 0.0931 0.2306; H 0.9616 0.0867 0.1156; H 0.0563 0.9313 0.2155; H 0.2065 0.2746 0.1057; H 0.1205 0.2593 0.9919; H 0.3290 0.2353 0.0105; H 0.3416 0.9962 0.9940; H 0.2223 0.8763 0.0760; H 0.1341 0.0327 0.9754; H 0.0392 0.3266 0.3497; H 0.9914 0.4770 0.3816; H 0.1438 0.3423 0.4562; H 0.0882 0.4751 0.1544; H 0.2034 0.6103 0.1296; H 0.0216 0.6177 0.1924; H 0.1727 0.6529 0.3408; H 0.3549 0.6321 0.2800; H 0.3314 0.5254 0.4149; H 0.8475 0.0461 0.4339; H 0.8545 0.9494 0.5741"}, "gas": {"Fe2(ptac)4(OEt)2": {"search": "The learned potential OrbMol-v2 relaxed 40 shaken starts, with any groups turned, and no other isomer tried. DFT relaxed the shape that it has in the crystal's start, and the potential's lowest. They ended within 0.3 kJ/mol.", "ligand_atoms_at_bonding_distance": "Fe has 6 O (×2)", "dipole_D": 0.0, "structure_Å": "Fe 0.103 0.691 1.354; Fe -0.103 -0.691 -1.354; F 1.589 -2.491 4.172; F 2.810 -1.211 5.472; F 3.631 -1.944 3.571; F -4.121 0.489 4.697; F -2.665 -1.149 4.560; F -2.138 0.704 5.618; F -1.589 2.491 -4.172; F -2.810 1.211 -5.472; F -3.631 1.944 -3.571; F 4.121 -0.489 -4.697; F 2.665 1.149 -4.560; F 2.138 -0.704 -5.618; O 1.438 -0.544 2.285; O -0.978 0.469 3.071; O -1.438 0.544 -2.285; O 0.978 -0.469 -3.071; O 1.219 2.169 2.138; O -1.294 2.093 0.880; O -1.219 -2.169 -2.138; O 1.294 -2.093 -0.880; O -0.819 -0.854 0.487; O 0.819 0.854 -0.487; C 2.100 1.007 3.993; C -3.010 1.560 2.415; C -2.100 -1.007 -3.993; C 3.010 -1.560 -2.415; C 1.954 -0.251 3.416; C -2.208 0.785 3.237; C -1.954 0.252 -3.416; C 2.208 -0.785 -3.237; C 1.732 2.190 3.310; C -2.507 2.199 1.248; C -1.732 -2.190 -3.310; C 2.507 -2.199 -1.248; C 2.494 -1.478 4.174; C -2.797 0.207 4.533; C -2.494 1.478 -4.174; C 2.797 -0.207 -4.533; C -2.733 -2.258 0.973; C 2.733 2.258 -0.973; C 2.672 4.463 2.933; C 0.467 4.134 4.114; C 2.621 3.561 5.279; C -2.641 3.744 -0.726; C -4.202 4.068 1.216; C -4.438 2.040 -0.276; C -2.672 -4.463 -2.933; C -0.467 -4.134 -4.114; C -2.621 -3.561 -5.279; C 2.641 -3.744 0.726; C 4.202 -4.068 -1.216; C 4.438 -2.040 0.276; C -1.228 -2.080 1.107; C 1.228 2.080 -1.107; C 1.898 3.579 3.929; C -3.442 3.031 0.369; C -1.898 -3.579 -3.929; C 3.442 -3.031 -0.369; H 2.549 1.070 4.980; H -4.049 1.708 2.699; H -2.549 -1.070 -4.980; H 4.049 -1.708 -2.699; H -3.268 -1.424 1.454; H -3.045 -3.196 1.458; H -3.024 -2.296 -0.088; H 3.268 1.424 -1.454; H 3.045 3.196 -1.458; H 3.024 2.296 0.088; H 2.166 4.491 1.958; H 2.739 5.490 3.326; H 3.696 4.087 2.784; H -0.060 4.175 3.149; H 0.518 5.150 4.535; H -0.117 3.504 4.804; H 2.068 2.981 6.034; H 3.638 3.147 5.193; H 2.711 4.591 5.656; H -1.918 4.452 -0.291; H -3.330 4.307 -1.375; H -2.085 3.027 -1.345; H -3.505 4.751 1.727; H -4.845 3.601 1.977; H -4.847 4.670 0.557; H -5.100 2.587 -0.965; H -5.062 1.541 0.480; H -3.904 1.270 -0.854; H -2.166 -4.491 -1.958; H -3.696 -4.087 -2.784; H -2.739 -5.490 -3.326; H 0.060 -4.175 -3.149; H -0.518 -5.150 -4.535; H 0.117 -3.504 -4.804; H -2.068 -2.981 -6.034; H -3.638 -3.147 -5.193; H -2.711 -4.591 -5.656; H 1.918 -4.452 0.291; H 3.330 -4.307 1.375; H 2.085 -3.027 1.345; H 3.505 -4.751 -1.727; H 4.845 -3.601 -1.977; H 4.847 -4.670 -0.557; H 5.100 -2.587 0.965; H 5.062 -1.541 -0.480; H 3.904 -1.270 0.854; H -0.926 -2.052 2.168; H -0.688 -2.912 0.621; H 0.926 2.052 -2.168; H 0.688 2.912 -0.621"}, "FeC18F6H25O5 (the monomer)": {"search": "The learned potential OrbMol-v2 relaxed 104 shaken starts, with its groups turned and its ligands swung about the metal. DFT relaxed the shape that it has in the crystal's start, and the potential's lowest. The second ended lower, by 4.8 kJ/mol.", "net_unpaired_electrons": 5, "ligand_atoms_at_bonding_distance": "Fe has 5 O", "dipole_D_in_r²SCAN": 1.06, "structure_Å": "Fe 0.319 -0.032 0.470; F 2.752 -2.971 -2.227; F 2.560 -1.829 -4.095; F 0.815 -2.868 -3.261; F -4.224 1.865 2.626; F -2.362 3.023 2.723; F -3.438 2.830 0.817; O 0.909 -1.229 -1.027; O -1.178 1.212 0.956; O 0.977 1.465 -0.678; O -0.918 -1.506 0.973; O 1.512 -0.017 1.835; C 1.929 0.344 -2.524; C -2.701 -0.334 1.984; C 1.547 -0.921 -2.089; C -2.243 0.921 1.599; C 1.629 1.508 -1.778; C -2.006 -1.518 1.643; C 1.923 -2.151 -2.933; C -3.079 2.164 1.949; C 3.789 -0.274 0.991; C 0.808 3.782 -2.326; C 2.996 3.458 -1.116; C 2.816 2.905 -3.561; C -2.717 -3.711 0.738; C -3.826 -2.868 2.830; C -1.413 -3.568 2.892; C 2.851 0.408 1.981; C 2.072 2.904 -2.222; C -2.515 -2.906 2.038; H 2.472 0.425 -3.460; H -3.632 -0.393 2.538; H 3.724 -1.368 1.089; H 4.829 0.033 1.181; H 3.535 -0.003 -0.045; H 0.133 3.410 -3.113; H 0.259 3.792 -1.375; H 1.097 4.813 -2.582; H 2.472 3.487 -0.150; H 3.310 4.480 -1.378; H 3.901 2.839 -1.007; H 3.742 2.311 -3.518; H 2.188 2.518 -4.379; H 3.096 3.938 -3.818; H -3.499 -3.258 0.109; H -3.029 -4.738 0.986; H -1.785 -3.755 0.157; H -4.125 -3.896 3.082; H -4.644 -2.417 2.248; H -3.718 -2.313 3.775; H -0.466 -3.618 2.336; H -1.721 -4.591 3.160; H -1.241 -3.005 3.823; H 3.164 0.184 3.018; H 2.896 1.509 1.855"}}}, "run_times": ["r²SCAN single point on a molecule, to choose its spin, in VASP, 11 runs (110 atoms): 301 to 2,098 s each on 32 vCPUs (AMD EPYC, Intel Xeon).", "rev-vdW-DF2 relaxation of a crystal and its cell in VASP (110 atoms): 1,887 s on 16 vCPUs (Intel Xeon).", "single points on a crystal, up to r²SCAN+rVV10, in VASP (110 atoms): 3,013 s on 16 vCPUs (AMD EPYC).", "single points on a crystal, up to PBE0, in VASP (110 atoms): 27,175 s on 32 vCPUs (AMD EPYC).", "rev-vdW-DF2 single point on a molecule in its crystal's shape, in VASP (110 atoms): 2,218 s on 32 vCPUs (AMD EPYC).", "a search of a molecule's shapes, with the learned potential OrbMol-v2, 5 runs (55 to 110 atoms): 299 to 814 s each on 8 vCPUs (AMD EPYC, Intel Xeon).", "rev-vdW-DF2 relaxation of a molecule in VASP, 2 runs (110 atoms): 11,067 to 14,678 s each on 32 vCPUs (AMD EPYC, Intel Xeon).", "single points on a molecule, up to r²SCAN+rVV10, in VASP (110 atoms): 5,398 s on 32 vCPUs (AMD EPYC).", "single points on a molecule, up to PBE0, in VASP (110 atoms): 13,878 s on 32 vCPUs (Intel Xeon).", "r²SCAN single point on a molecule, to choose its spin, in VASP, 3 runs (55 atoms): 183 to 305 s each on 16 vCPUs (AMD EPYC, Intel Xeon).", "rev-vdW-DF2 relaxation of a molecule in VASP, 5 runs (55 atoms): 4,184 to 12,725 s each on 16 vCPUs (AMD EPYC, Intel Xeon).", "single points on a molecule, up to r²SCAN+rVV10, in VASP, 2 runs (55 atoms): 2,548 to 4,889 s each on 16 vCPUs (AMD EPYC, Intel Xeon).", "single points on a molecule, up to PBE0, in VASP (55 atoms): 1,730 s on 16 vCPUs (AMD EPYC)."]}